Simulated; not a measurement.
{"formula": "YPd8", "space_group": "I4/mmm", "property": "orbital make-up of the electronic states", "method": {"name": "r²SCAN, with Löwdin's projections of the states", "program": "our DFT code", "known_error": "In our tests on 61 crystals, our DFT code and VASP agreed within 0.05 eV on a centre and 1 point on a share nine times in ten, but another choice of orbitals often changes a share by 10 to 60% of itself, and typically moves a centre by 0.1 eV, or by 0.3 for an early metal's d and 0.7 for a metal's p."}, "notes": ["Our DFT code projects the states on free atoms' orbitals, made orthogonal by Löwdin's method, and our own script averages over energy, so counts and shares are approximate.", "A shell's centre is the mean energy of the middle 80% of its filled states, over all its element's atoms, and its marks are the means around their 10% and 90% points. Its count includes its share of the bonds, so a formally empty shell has one too.", "Energies are from the Fermi level, and states are counted down to −12 eV, or −17 for Y 4d. A shell may have gaps between its marks, so its centre is a mean and needn't be a level. Weight in a distant band can pull a mark far out, and the centre too.", "Densities of states are of both spins, and are converged to about 5%, except beside narrow peaks and in dips. Those at the Fermi level are averaged over about 0.1 eV, so beside a steep edge they take in its tail.", "The rest of the states lies in shells that aren't named, such as most elements' outer s, or in no orbital, as between the atoms. Most metals' empty p shells aren't projected on, so their neighbours' counts and shares take in part of that weight.", "The d shell of Y is wide enough to take in part of the neighbours' states, so its weight in the filled states and at the Fermi level can be too high."], "structure": {"cell": {"a": 8.48, "c": 3.988}, "sites": [["Y", "2a", 0, 0, 0], ["Pd", "8h", 0.3291, 0.3291, 0], ["Pd", "8i", 0.3365, 0, 0]], "relaxed_in": "r²SCAN", "starting_structure": "a calculated one from the Alexandria database"}, "values": {"filled_shells": {"Y 4d": {"electrons_per_atom": 1.9, "centre_eV": -2.78, "lower_mark_eV": -4.5, "upper_mark_eV": -0.9}, "Pd 4d": {"electrons_per_atom": 9.3, "centre_eV": -2.41, "lower_mark_eV": -4.3, "upper_mark_eV": -0.6}}, "states_at_the_fermi_level_per_eV_per_atom": 1.05, "mean_states_per_eV_per_atom_in_ranges_from_the_fermi_level": {"−1.5 to 0 eV": 1.76, "−0.3 to 0 eV": 1.33, "0 to 0.3 eV": 0.63, "0 to 1.5 eV": 0.35}, "shares_at_the_fermi_level_percent": {"Pd 4d": 90, "Y 4d": 2, "the rest": 8}, "states_at_the_fermi_level_per_eV_per_atom_of_its_element": {"Y 4d": 0.14, "Pd 4d": 1.06}}, "ground_state": {"method": "r²SCAN", "program": "our DFT code", "energy_above_hull_meV_per_atom": 3, "magnetic_order": "none"}, "notes_on_the_results": {"notes": ["Within 1.5 eV of the Fermi level the density of states, per eV and atom and averaged over about 0.1 eV, is highest (2.19) at −0.70 eV. Within 1.5 eV of the Fermi level it is lowest (0.22) at +1.30 eV."]}, "run_times": {"this_property": ["Our DFT code, r²SCAN single point with density of states (9 atoms, 10×10×10 k-mesh, 18×18×18 k-mesh for the density of states): 33 s on 16 vCPUs (AMD EPYC)."]}}